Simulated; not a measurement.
{"formula": "CsV(SO4)2", "space_group": "P-3", "property": "refractive index and optical absorption", "method": {"name": "r²SCAN+U by independent particles, moved to HSE06's gap, without excitons, local fields, phonons or spin–orbit coupling", "program": "dft", "known_error": "We have no test on magnets, and in our tests on 54 other crystals with direct gaps over 1.2 eV, it missed the refractive index measured below the gap by 3% on average."}, "notes": ["In a magnet one shift for all transitions is crude, and those within an ion's own shell, which colour many such crystals, are missing.", "The onsets share the error of HSE06's gap. In our tests on seven magnetic oxides of Ti or V, HSE06's gap was 0.9 to 2.2 eV wider than the measured one.", "The remaining notes are on the crystal's structure and ground state.", "In our tests on oxides, the gap in r²SCAN with a U missed measured ones by 0.5 eV on average, and was about as often too wide as too narrow.", "r²SCAN+U can choose the wrong magnetic order, or give one to a crystal that really has none."], "caution": "Some of these results are doubtful; see the notes after them.", "structure": {"cell": {"a": 4.898, "c": 8.845}, "sites": [["Cs", "1a", 0, 0, 0], ["V", "1b", 0, 0, 0.5], ["S", "2d", "1/3", "2/3", 0.3102], ["O", "2d", "1/3", "2/3", 0.1459], ["O", "6g", 0.0713, 0.3614, 0.3666]], "relaxed_in": "r²SCAN+U (U = 1 eV on V)", "starting_structure": "a calculated one from the Materials Project"}, "values": {"refractive_index_at_long_wavelengths": 1.64, "electronic_permittivity": 2.69, "refractive_index_at_589_nm": 1.66, "refractive_index_at_589_nm_by_polarisation": {"across c": 1.67, "along c": 1.66}, "birefringence_at_long_wavelengths": 0.008, "birefringence_at_589_nm": 0.011, "abbe_number": 40, "onset_of_direct_absorption_at_1_per_μm_eV": 3.47, "onset_above_band_gap_eV": 0.24, "onset_of_direct_absorption_at_10_per_μm_eV": 5.03, "direct_absorption_at_589_nm_per_μm": 0, "efficiency_of_an_ideal_solar_cell_0.5_μm_thick_by_direct_absorption_percent": 1.0}, "ground_state": {"method": "r²SCAN+U", "program": "dft", "energy_above_hull_meV_per_atom": 0, "magnetic_order": "ferromagnetic", "kind_of_order_is_decided_in_this_method": false}, "notes_on_the_results": {"notes": ["Every transition is moved up by 1.67 eV, which makes the least direct gap 3.45 eV, as in HSE06. The band gap in HSE06 is 3.23 eV, and without phonons nothing is absorbed between the two.", "The transition across r²SCAN+U's least direct gap, at L, is forbidden or nearly so: its Kane energy 2|p|²/m is under 0.01 eV. No transition at that point up to 3.0 eV higher has a mean Kane energy of 1 eV.", "Some polarisation reaches 1 per μm at 3.46 eV, but from 3.84 to 4.84 eV none does, and only at 4.91 eV do they all. By axis, it is first reached at 3.46 eV across c and 4.91 eV along c. In between, the strongest absorption falls back to 0.00 per μm, at 4.03 eV.", "Up to 10 eV, the mean ε₂, smoothed, has 7 peaks, of which the lowest in energy and the most prominent are 1.7 at 5.2 eV, 1.1 at 6.4 eV, 1.4 at 8.0 eV and 1.5 at 8.9 eV.", "A weaker band lies below the main absorption, and the onset at 1 per μm may be either's.", "The remaining notes are on the crystal's structure and ground state.", "The magnetic order is undecided, since the lowest states are too close to rank with confidence."]}, "run_times": {"this_property": ["HSE06 single point with band energies (12 atoms, 48 k-points, bands at 2 k-points, spin-polarised): 25 s on 16 vCPUs (AMD EPYC).", "r²SCAN+U single point with independent-particle optics, 2 runs (12 atoms, 288 k-points, spin-polarised): 17 s (1 k-point for the optics, 24 empty bands) and 2.0 min (44 empty bands) on 16 vCPUs (AMD EPYC).", "Together these used 43 vCPU-minutes."]}}